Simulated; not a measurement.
{"formula": "Ba2YCu2F11", "space_group": "P3_2", "property": "relaxed structure and formation energy", "method": {"name": "r²SCAN", "program": "dft", "known_error": "On oxides and halides in our tests, it missed measured formation enthalpies by 0.07 eV per atom and volumes by 1% on average. Its competing phases and elements may have used any of our builds. Put on one zero, their energies agreed within 0.13 meV per atom in nine of ten, but about one magnetic run in fifty ended in another state."}, "notes": ["DFT took every step of the relaxation. No distortion of lower symmetry was looked for, except any that an order of spins or orbitals brings, so the crystal may be unstable against one.", "The hull is built from a list of measured and predicted phases of these elements, in the same method. Most of those were relaxed by a learned potential and then loosely by DFT, which in a few left the potential's cell as it was.", "In our tests the cohesive energies of 22 transition metals missed by 0.4 eV per atom on average, and a compound carries its elements' errors in proportion.", "A label such as Ba1 counts that element's sites, in the structure's order.", "The formation energy is relative to bcc Ba, hcp Y (ferromagnetic in r²SCAN, unlike the real metal; the moments lower that metal by about 40 meV per Y atom), fcc Cu and F₂ molecules.", "Our list of phases has no other structure of this formula, so none was compared.", "r²SCAN can choose the wrong magnetic order, or give one to a crystal that really has none."], "caution": "Some of these results are doubtful; see the notes after them.", "values": {"formation_energy_eV_per_atom": -3.353, "energy_above_hull_meV_per_atom": 56, "cohesive_energy_eV_per_atom": 4.96, "band_gap_eV": 1.59, "gap_is_direct": true, "least_direct_gap_eV": 1.59, "density_g_per_cm3": 5.02, "volume_Å3_per_atom": 14.46, "magnetic_order": "ferrimagnetic", "kind_of_order_is_decided_in_this_method": true, "net_moment_μB_per_formula_unit": 0.0, "dimensions_of_bonding": 3, "is_polar": true, "nearest_neighbours_Å": {"Cu–F": 1.86, "Y–F": 2.14, "Ba–F": 2.59}, "neighbours": {"Ba1": "10 F at 2.60 to 3.13 Å [1 more F at 3.41 Å]", "Ba2": "10 F at 2.59 to 3.09 Å [1 more F at 3.37 Å]", "Y": "7 F at 2.14 to 2.43 Å", "Cu1": "6 F at 1.91 to 2.29 Å", "Cu2": "7 F (4 at 1.86 to 2.04 and 3 at 2.32 to 2.75 Å)", "F1 and F2": "1 Y at 2.14 to 2.19 Å, 1 Cu at 2.45 to 2.75 Å and 2 Ba at 2.60 to 2.79 Å", "F3": "1 Y at 2.16 Å, 1 Cu at 2.24 Å and 1 Ba at 2.59 Å", "F4 and F8": "1 Cu at 1.86 to 1.93 Å and 3 Ba at 2.84 to 3.09 Å", "F5 and F10": "2 Cu at 1.91 to 2.04 Å (115 to 129° apart) and 2 Ba at 2.86 to 3.13 Å", "F6": "1 Y at 2.14 Å, 2 Cu at 2.29 and 2.32 Å and 1 Ba at 2.70 Å", "F7": "1 Cu at 2.05 Å and 2 Y at 2.40 and 2.43 Å", "F9": "1 Y at 2.19 Å and 2 Ba at 2.68 and 2.69 Å", "F11": "1 Cu at 1.87 Å and 2 Ba at 2.60 and 2.70 Å"}, "shortest_distances_of_other_pairs_Å": {"Cu–Cu": 3.29, "Y–Cu": 3.35, "Ba–Cu": 3.52, "Ba–Y": 3.97}, "lowest_mixture_of_other_formulas": [{"formula": "Ba2Cu5F14", "space_group": "C2/c", "share_of_atoms": 0.525, "formation_energy_eV_per_atom": -2.527, "structure_is_from": "the Materials Project"}, {"formula": "Ba4Y3F17", "space_group": "P1", "share_of_atoms": 0.42, "formation_energy_eV_per_atom": -4.376, "structure_is_from": "the Materials Project"}, {"formula": "BaY2F8", "space_group": "C2/m", "share_of_atoms": 0.055, "formation_energy_eV_per_atom": -4.432, "structure_is_from": "the Materials Project"}], "energy_above_that_mixture_meV_per_atom": 56, "lower_form_from_a_second_start": {"space_group": "P3_2", "cell": {"a": 7.75, "c": 13.141}, "sites": [["Ba", "3a", -0.0017, 0.1348, 0], ["Ba", "3a", 0.5167, 0.1931, 0.7965], ["Y", "3a", 0.1976, 0.5537, 0.2361], ["Cu", "3a", 0.0484, 0.3966, 0.7388], ["Cu", "3a", 0.3386, 0.2886, 0.5682], ["F", "3a", 0.0247, 0.2672, 0.3127], ["F", "3a", -0.0284, 0.3751, 0.1286], ["F", "3a", 0.0863, 0.5134, 0.6049], ["F", "3a", 0.0825, 0.164, 0.5154], ["F", "3a", 0.0748, 0.7819, 0.0411], ["F", "3a", 0.1275, 0.4719, 0.8897], ["F", "3a", 0.2438, 0.6382, 0.4128], ["F", "3a", 0.2881, 0.1582, 0.1371], ["F", "3a", 0.3789, 0.338, 0.9405], ["F", "3a", 0.4657, 0.3761, 0.4313], ["F", "3a", 0.5904, 0.3651, 0.6179]]}}, "structure": {"cell": {"a": 7.73, "c": 13.413}, "sites": [["Ba", "3a", -0.0163, 0.127, 0], ["Ba", "3a", 0.516, 0.2141, 0.8009], ["Y", "3a", 0.2106, 0.5606, 0.2418], ["Cu", "3a", 0.0655, 0.4121, 0.7456], ["Cu", "3a", 0.3391, 0.2885, 0.5725], ["F", "3a", 0.0275, 0.2805, 0.3219], ["F", "3a", -0.0079, 0.3743, 0.1336], ["F", "3a", 0.058, 0.5287, 0.594], ["F", "3a", 0.0806, 0.1567, 0.521], ["F", "3a", 0.0716, 0.7794, 0.0414], ["F", "3a", 0.1206, 0.486, 0.9121], ["F", "3a", 0.3149, 0.6378, 0.4145], ["F", "3a", 0.2971, 0.1407, 0.1268], ["F", "3a", 0.3672, 0.3452, 0.945], ["F", "3a", 0.4603, 0.3726, 0.4382], ["F", "3a", 0.5924, 0.3568, 0.6206]], "relaxed_in": "r²SCAN", "before_relaxation": {"source": "a calculated one from the Materials Project", "space_group": "P3_2", "cell": {"a": 7.837, "c": 14.048}, "sites": [["Ba", "3a", 0.0004, 0.1475, 0], ["Ba", "3a", 0.5349, 0.227, 0.8083], ["Y", "3a", 0.1872, 0.5203, 0.2603], ["Cu", "3a", 0.0867, 0.4423, 0.7582], ["Cu", "3a", 0.3284, 0.3098, 0.5869], ["F", "3a", 0.0026, 0.2436, 0.3366], ["F", "3a", 0.0026, 0.3663, 0.1415], ["F", "3a", 0.0261, 0.5855, 0.5919], ["F", "3a", 0.0599, 0.1783, 0.5465], ["F", "3a", 0.0886, 0.7544, 0.0496], ["F", "3a", 0.1631, 0.498, 0.9129], ["F", "3a", 0.29, 0.6109, 0.4151], ["F", "3a", 0.3021, 0.1178, 0.1233], ["F", "3a", 0.4088, 0.3624, 0.9606], ["F", "3a", 0.4349, 0.363, 0.455], ["F", "3a", 0.5878, 0.3872, 0.6301]]}}, "notes_on_the_results": {"notes": ["The crystal's relaxation moved far from the starting structure.", "Through its 10 F, Ba1 shares faces with 1 Ba and 2 Cu, edges with 4 Ba, 1 Y and 2 Cu, and corners with 2 Ba, 2 Y and 2 Cu. Through its 10 F, Ba2 shares faces with 1 Ba and 2 Cu, edges with 2 Ba, 1 Y and 1 Cu, and corners with 4 Ba, 2 Y and 3 Cu. Through its 7 F, Y shares edges with 2 Ba and 3 Cu, and corners with 4 Ba, 2 Y and 1 Cu. Through its 6 F, Cu1 shares edges with 3 Ba, 2 Y and 1 Cu, and corners with 3 Ba and 1 Cu (Cu–F–Cu 129°). Through its 7 F, Cu2 shares faces with 4 Ba, edges with 1 Y and 1 Cu, and corners with 2 Ba, 1 Y and 1 Cu.", "Started from a learned potential's guess instead, DFT relaxes the crystal into another form, with space group P3_2 and 14.24 Å³ per atom, which is 5 meV per atom lower. That form is ferrimagnetic, with moments of up to 0.76 μB within atomic spheres.", "Neighbours in that form: Ba1 has 10 F at 2.60 to 3.12 Å [2 more F at 3.41 to 3.47 Å]. Ba2 has 12 F at 2.62 to 3.19 Å. Y has 7 F at 2.13 to 2.39 Å. Cu1 has 6 F (5 at 1.88 to 2.07 and 1 at 2.74 Å). Cu2 has 7 F (4 at 1.85 to 2.07 and 3 at 2.38 to 2.70 Å). F1 has 1 Y at 2.18 Å, 1 Cu at 2.38 Å and 2 Ba at 2.62 and 2.77 Å. F2 has 1 Y at 2.13 Å, 2 Ba at 2.60 and 2.80 Å and 1 Cu at 2.70 Å. F3 has 1 Cu at 1.93 Å, 1 Y at 2.22 Å and 1 Ba at 2.67 Å. F4 and F8 have 1 Cu at 1.85 to 2.06 Å and 3 Ba at 2.80 to 3.03 Å. F5 and F10 have 2 Cu at 1.88 to 2.07 Å (117 to 128° apart) and 2 Ba at 2.90 to 3.12 Å. F6 has 2 Cu at 2.07 and 2.47 Å, 1 Y at 2.15 Å and 1 Ba at 2.70 Å. F7 has 2 Y at 2.35 and 2.39 Å (165° apart), 1 Cu at 2.74 Å and 1 Ba at 3.10 Å. F9 has 1 Y at 2.21 Å and 3 Ba (1 at 2.67, 1 at 2.68 and 1 at 3.19 Å). F11 has 1 Cu at 1.85 Å and 2 Ba at 2.62 and 2.76 Å. The shortest Cu–Cu distance is 3.31 Å, Y–Cu 3.45 Å, Ba–Cu 3.53 Å and Ba–Y 3.94 Å.", "The other values and the later notes are of the crystal, and not of that form.", "Its opposed Cu moments are equal, as in an antiferromagnet, and it counts as ferrimagnetic only because no symmetry relates their sites.", "The band gap is direct, at Γ. Both edges of the gap belong to the spin of the negative moments. The conduction bands are as low at M, to within 0.01 eV.", "Without a U, the gap in r²SCAN of a compound with moments on an open d shell can be several times too narrow."]}, "run_times": {"relaxation_and_ground_state": ["The learned potential PET-MAD, first guess at the structure, which DFT may not use (48 atoms): 18 s on 4 vCPUs (Intel Xeon).", "r²SCAN single point, 49 runs (spin-polarised): from 14 s (48 atoms, 18 k-points, light settings) to 3.3 min (96 atoms, 36 k-points) on 16 vCPUs, summing to 41 min.", "r²SCAN single point, 2 runs (48 atoms, 18 k-points, light settings): 48 to 66 s each on 4 vCPUs (Intel Xeon).", "r²SCAN relaxation, 3 runs (48 atoms, spin-polarised): from 18 s (9 k-points, 6 steps) to 90 s (18 k-points, 10 steps) on 16 vCPUs, summing to 2.8 min.", "r²SCAN single point with band energies, 2 runs (48 atoms, 72 k-points, spin-polarised): 67 s (bands at 38 k-points) and 2.0 min (bands at 41 k-points) on 16 vCPUs.", "Together these used 13 vCPU-hours."]}}